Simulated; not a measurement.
{"fragment": "I", "formula": "I", "covered_by": "C*, 12 in the cell, or 8.6 a nm²", "face": "Al₃Ta(110)", "about": "Part of a network of reactions for the thermal atomic layer deposition of Al3Ta on itself. The slab was cut from the crystal at rev-vdW-DF2's lattice (a = 3.846, c = 8.550 Å), and is 8.1 Å thick, with its lowest 57% of atoms held and Al outermost. In rev-vdW-DF2 it had the lowest surface energy of 23 endings of 9 low-index faces that aren't polar, each in its smallest cell, at chemical potentials midway between those of the film's equilibria with its two neighbouring solids. In rev-vdW-DF2's tests of this slab with Cl, CO and an adatom, a finer k-mesh than the energies' moved an energy of adsorption by up to 0.01 eV (0.7%), a wider cell (where the site was the same) by 0.01 eV (0.6%), and more held layers by 0.04 eV (2.3%), where the percentages are of those energies' mean size.", "method": "Plane-wave PAW DFT in our DFT code. rev-vdW-DF2 made the structures and vibrations, from starts that learned potentials proposed, and r²SCAN+rVV10, optB88-vdW and RPBE are single points on those structures. optB88-vdW is close kin to rev-vdW-DF2, so their agreement shows little. RPBE has no dispersion, so it binds large fragments too weakly, to the slab and to each other. A star marks what is adsorbed. Energies are electronic, with no zero-point energy unless they say so. PET-MAD ran with D3 dispersion. The slab is Al66Ta18, with its lowest 48 atoms held, in a cell of 1.40 nm² by 25 Å, with a dipole correction. Its k-mesh is 2×2 shifted for structures and 3×3 for energies, which are extrapolated from a Gaussian smearing of 0.2 eV. Each energy had a search for lower electronic states. rev-vdW-DF2's also tested for a magnet, and the other methods have spin only where it found one. In a bond or a structure the slab's atoms are marked (s) and the layer's (l), and z is from the slab's highest atom under the layer alone. Atoms count as bonded within 1.22 times the sum of their covalent radii plus 0.1 Å, and hollows of different stacking aren't told apart. Wavenumbers are with the slab held still, so by the reduced mass the stretch of a bond to one of its atoms is too low, by up to about half where that atom is much the lighter. The layer is held still too, so the stretch of a heavy atom's bond to one of its light atoms can be several times too low. The layer's copies are spectators, and whatever the equation names is added to them. Every structure has that same count, which stay whole on the slab but are arranged anew, and its energy is taken against the layer alone, as its own search arranged it, which needn't be the lowest way. What is added can squeeze the spectators into the rest of a small cell, which can cost more than on a wide face at this coverage. Only a metal atom that is added, bare or in a complex, may bond to spectators, and not if one of its ligands is their like. Any other bond to one counts as another species, and so as another step. Whether such a layer would form, or last at a process's temperature, isn't tested here.", "the_layer_alone_in_rev-vdW-DF2": {"copies_by_their_bonds": {"C to 4 Al and 1 Ta": 6, "C to 3 Al and 1 Ta": 3, "C to 4 Al and 2 Ta": 1, "C to 5 Al and 2 Ta": 1, "C to 5 Al and 1 Ta": 1}, "copies_under_a_slab_atom": 8, "it_rebuilds_the_face": "It moves atoms of the slab by up to about 1.7 Å."}, "known_errors": ["Against 9 binding energies of H, O and small molecules on Ru, Rh and Ir, derived from measurements, the mean absolute error was 0.33 eV (29% of the mean size) in rev-vdW-DF2, 0.49 (43%) in r²SCAN+rVV10, 0.33 (29%) in optB88-vdW and 0.29 (25%) in RPBE. In rev-vdW-DF2, all of them were too strong. RPBE's error is mostly that of NH₃ and two alkanes, which it binds too weakly or not at all. In rev-vdW-DF2, 7 differences between them of over 0.2 eV (0.61 on average) were 25% off, and 100% had the right sign. So rev-vdW-DF2 missed our pass mark (0.2 eV and 25%, with differences under 50% off and 85% right in sign). Trends between faces are barely tested. No measured case had a halogen, a precursor or a large ligand, or was on Mo or a compound.", "That check is of clean faces. Among spectators only two values were checked, water's binding among O on Ru and CO's barrier to burning among O on Rh (with 0.44 of a layer, against the measured 0.5), and the mean absolute error was 0.18 eV (20% of the mean size) in rev-vdW-DF2, 0.33 (37%) in r²SCAN+rVV10, 0.18 (21%) in optB88-vdW and 0.27 (30%) in RPBE. These are too few for a pass.", "A lower arrangement may exist. A fragment that is no step's reactant has seldom had such a start.", "Of 161 random states and tops on covered faces, a search twice as long from another seed found one lower by over 0.1 eV for 29 (18%), by 1.12 eV at most, and only a higher one for 25. It found one for 1 of the 2 that had none.", "In 14 random cases with no spin in the narrower cells, VASP's r²SCAN+rVV10 gave the saddles' heights over their two ends within 0.008 eV of this program's on average (1.0% of their mean size), and 0.04 eV at worst."], "search": "The learned potential PET-MAD relaxed 118 starts, and then 64 changes to the lowest. Some were set aside, as two spectators came within bonding distance (66 starts); one of the slab's atoms left its site (1 start). Another learned potential relaxed the lowest again. DFT relaxed 4 of the proposed structures.", "reaction": "I(g) → I*", "its_energy_eV": {"covered": {"rev-vdW-DF2": -3.78, "r²SCAN+rVV10": -4.07, "optB88-vdW": -3.79, "RPBE": -3.28, "range": "0.79 eV, 21% of their mean size (0.29 eV without RPBE)", "signs": "agree"}, "clean": {"rev-vdW-DF2": -2.9, "r²SCAN+rVV10": -2.91, "optB88-vdW": -2.91, "RPBE": -2.5}}, "rise_from_the_clean_face_eV": {"rev-vdW-DF2": -0.88, "r²SCAN+rVV10": -1.16, "optB88-vdW": -0.89, "RPBE": -0.78, "range": "0.38 eV, 41% of their mean size (0.28 eV without RPBE)", "signs": "agree"}, "in_rev-vdW-DF2": {"bonded": "I to 2 Al", "bonded_on_the_clean_face": "I to 2 Al", "bonds_to_the_slab_Å": {"I1–Al(s)": [2.7, 2.71]}, "bader_charge_e": "not given, as its basins were doubtful", "work_function_eV": {"the_layer_alone": 4.26, "with_it": 4.14}, "wavenumbers_cm-1": "36 75 119", "to_the_nearest_spectators_Å": ["I1–C(l) 3.57", "I1–C(l) 3.99", "I1–C(l) 4.03"], "structure_Å": "I1 0.00 0.00 1.83; Al(s) 1.55 -0.05 -0.37; Al(s) -1.67 0.09 -0.29; C(l) 0.01 0.06 -1.74; C(l) -2.67 -1.57 -0.68; C(l) -2.50 1.81 -0.75"}, "notes_on_the_results": {"doubts": ["I*, with the layer, moves an atom of the slab by about 2.2 Å, so it doesn't simply lie on the face as that was cut."]}, "run_times": ["a search for a fragment's layers with the learned potential PET-MAD (102 atoms): 2,537 s on 16 vCPUs (AMD EPYC).", "anneals by molecular dynamics, and relaxations with a learned potential, and not DFT (96 atoms): 113 s on one shared H100.", "relaxations with a learned potential, and not DFT, 2 runs (96 to 97 atoms): 2 to 3 s each on one shared H100.", "rev-vdW-DF2 relaxation of a slab in our DFT code, 9 runs (96 to 97 atoms): 75 to 222 s each on 16 vCPUs (AMD EPYC, Intel Xeon).", "rev-vdW-DF2 single point on a slab in our DFT code, with a search for lower electronic states, 6 runs (96 to 97 atoms): 25 to 337 s each on 16 vCPUs (AMD EPYC, Intel Xeon).", "a search for a fragment's poses with the learned potential PET-MAD (85 atoms): 65 s on 16 vCPUs (AMD EPYC).", "a search for a fragment's poses among spectators with the learned potential PET-MAD (97 atoms): 718 s on 16 vCPUs (Intel Xeon).", "r²SCAN+rVV10 single point on a slab in our DFT code, with a search for lower electronic states, 3 runs (96 to 97 atoms): 124 to 238 s each on 16 vCPUs (AMD EPYC).", "optB88-vdW single point on a slab in our DFT code, with a search for lower electronic states, 3 runs (96 to 97 atoms): 58 to 110 s each on 16 vCPUs (AMD EPYC, Intel Xeon).", "RPBE single point on a slab in our DFT code, with a search for lower electronic states, 3 runs (96 to 97 atoms): 57 to 140 s each on 16 vCPUs (Intel Xeon).", "rev-vdW-DF2 force constants of an adsorbate by finite differences in our DFT code (97 atoms): 96 s on 16 vCPUs (AMD EPYC)."]}